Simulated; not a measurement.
{"formula": "EuSi6", "space_group": "Cmcm", "property": "Bader charges", "method": {"name": "r²SCAN, with Bader's analysis of the density", "program": "our DFT code", "known_error": "In our tests on over 100 crystals, our DFT code's and VASP's mean charges of an element differed by 0.01 e in the median, and by about 0.3 e at most, in perchlorates, where our DFT code's match a calculation with all the electrons."}, "notes": ["Sites are numbered by element in the order of the structure's list, and are given only where an element's atoms differ by 0.05 e or more.", "A Bader charge is not an oxidation state: in a salt it's usually smaller, and in an alloy it also counts how the atoms share the space.", "Our own script averages the atoms' charges, and gives any maximum of the density on a bond between two like atoms of a non-metal or metalloid to those atoms.", "Electrons between the atoms, as in an electride, count as an atom's unless the density has a maximum there.", "The remaining notes are on the crystal's structure and ground state.", "r²SCAN puts Eu's filled 4f levels too high, which narrows the gap of a compound of divalent Eu or closes it, and its volume can be 5% too small.", "r²SCAN can choose the wrong magnetic order in a metal."], "caution": "The crystal's structure or ground state is in some doubt; see the notes after the results.", "structure": {"cell": {"a": 4.424, "b": 10.255, "c": 11.62}, "sites": [["Eu", "4c", 0, 0.2225, 0.25], ["Si", "8f", 0, 0.0593, 0.6485], ["Si", "8f", 0, 0.2536, 0.5389], ["Si", "8f", 0, 0.4772, 0.6016]], "relaxed_in": "r²SCAN", "starting_structure": "a calculated one from the Materials Project"}, "values": {"mean_charges_e": {"Eu": 1.34, "Si": -0.22}, "charges_of_unlike_sites_e": {"Si1": -0.26, "Si2": -0.2, "Si3": -0.21}, "mean_basin_volumes_Å3": {"Eu": 19.8, "Si": 18.7}}, "ground_state": {"method": "r²SCAN", "program": "our DFT code", "energy_above_hull_meV_per_atom": 146, "magnetic_order": "ferromagnetic", "kind_of_order_is_decided_in_this_method": false}, "notes_on_the_results": {"notes": ["The remaining notes are on the crystal's structure and ground state.", "The magnetic order is undecided, since the lowest states are too close to rank with confidence."]}, "run_times": {"this_property": ["Our DFT code, r²SCAN single point with Bader charges (14 atoms, 384 k-points, spin-polarised): 34 s on 16 vCPUs (AMD EPYC)."]}}